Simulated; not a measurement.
{"formula": "AgV4S8", "space_group": "Pm", "property": "electric field gradients and quadrupole couplings", "method": {"name": "r²SCAN+rVV10", "program": "dft", "known_error": "In our tests on 74 crystals, none a known magnet or with a U, 83 quadrupole couplings lay typically 10% from the measured ones, but small ones can be far off, and in four salts with nearly degenerate d orbitals Fe's Mössbauer splittings were mostly 1.6 to 3 times too large."}, "notes": ["The gradients are for atoms at rest. Vzz is the tensor's principal value of largest size. A coupling is the size of eQVzz/h, for the isotope's tabulated quadrupole moment Q (Stone, IAEA, INDC(NDS)-0833, 2021). A site's number counts its element's sites in the structure's order.", "The gradients are those of the magnetic state, whose order, uneven filling of the orbitals or slight distortion can give a site a gradient or an asymmetry that the structure's symmetry forbids. Where it makes a site's atoms differ, the largest is given. An NQR line leaves out the hyperfine field of that order, which would split it.", "The remaining notes are on the crystal's structure and ground state.", "Without a U, r²SCAN+rVV10 can turn an insulating sulfide or selenide with moments into a metal, as r²SCAN did GaV₄S₈ in our tests, though most such metals had no gap in HSE06 either.", "r²SCAN+rVV10 can give a metal moments that are too large, or that the real one lacks, and can choose the wrong order."], "structure": {"cell": {"a": 5.556, "b": 3.195, "c": 13.135, "beta": 97.98}, "sites": [["Ag", "1a", 0, 0, 0], ["V", "1a", 0.0786, 0, 0.2584], ["V", "1a", 0.228, 0, 0.7065], ["V", "1b", 0.5659, 0.5, 0.2573], ["V", "1b", 0.7135, 0.5, 0.7061], ["S", "1a", 0.372, 0, 0.1425], ["S", "1a", 0.4447, 0, 0.3697], ["S", "1a", 0.8512, 0, 0.597], ["S", "1a", 0.9239, 0, 0.8168], ["S", "1b", 0.3481, 0.5, 0.5938], ["S", "1b", 0.4239, 0.5, 0.8217], ["S", "1b", 0.8667, 0.5, 0.1452], ["S", "1b", 0.9418, 0.5, 0.3677]], "relaxed_in": "r²SCAN+rVV10", "starting_structure": "a guess, made by putting other elements into another crystal's structure, and relaxing or resizing it with learned potentials"}, "values": {"sites": {"Ag": {"Vzz_1e21_V_per_m2": -11.4, "asymmetry": 0.24}, "V1": {"Vzz_1e21_V_per_m2": -4.45, "asymmetry": 0.19, "Vzz_axis": "at 54° to its shortest bond (to S)", "isotope": "51V", "quadrupole_coupling_size_MHz": 5.59, "highest_NQR_line_MHz": 1.19}, "V2": {"Vzz_1e21_V_per_m2": -5.51, "asymmetry": 0.1, "Vzz_axis": "at 52° to its shortest bond (to S)", "isotope": "51V", "quadrupole_coupling_size_MHz": 6.93, "highest_NQR_line_MHz": 1.48}, "V3": {"Vzz_1e21_V_per_m2": -4.69, "asymmetry": 0.28, "Vzz_axis": "at 53° to its shortest bond (to S)", "isotope": "51V", "quadrupole_coupling_size_MHz": 5.89, "highest_NQR_line_MHz": 1.25}, "V4": {"Vzz_1e21_V_per_m2": -5.13, "asymmetry": 0.07, "Vzz_axis": "at 54° to its shortest bond (to S)", "isotope": "51V", "quadrupole_coupling_size_MHz": 6.46, "highest_NQR_line_MHz": 1.38}, "S1": {"Vzz_1e21_V_per_m2": -3.02, "asymmetry": 0.53, "isotope": "33S", "quadrupole_coupling_size_MHz": 5.07, "highest_NQR_line_MHz": 2.65}, "S2": {"Vzz_1e21_V_per_m2": -3.64, "asymmetry": 0.09, "isotope": "33S", "quadrupole_coupling_size_MHz": 6.11, "highest_NQR_line_MHz": 3.06}, "S3": {"Vzz_1e21_V_per_m2": -4.15, "asymmetry": 0.15, "isotope": "33S", "quadrupole_coupling_size_MHz": 6.96, "highest_NQR_line_MHz": 3.5}, "S4": {"Vzz_1e21_V_per_m2": 0.52, "asymmetry": 0.48, "isotope": "33S", "quadrupole_coupling_size_MHz": 0.88, "highest_NQR_line_MHz": 0.456}, "S5": {"Vzz_1e21_V_per_m2": -3.93, "asymmetry": 0.07, "isotope": "33S", "quadrupole_coupling_size_MHz": 6.59, "highest_NQR_line_MHz": 3.3}, "S6": {"Vzz_1e21_V_per_m2": -4.31, "asymmetry": 0.05, "isotope": "33S", "quadrupole_coupling_size_MHz": 7.24, "highest_NQR_line_MHz": 3.62}, "S7": {"Vzz_1e21_V_per_m2": -2.76, "asymmetry": 0.2, "isotope": "33S", "quadrupole_coupling_size_MHz": 4.63, "highest_NQR_line_MHz": 2.33}, "S8": {"Vzz_1e21_V_per_m2": -4.79, "asymmetry": 0.1, "isotope": "33S", "quadrupole_coupling_size_MHz": 8.04, "highest_NQR_line_MHz": 4.03}}}, "ground_state": {"method": "r²SCAN+rVV10", "program": "dft", "energy_above_hull_meV_per_atom": 21, "magnetic_order": "antiferromagnetic"}, "notes_on_the_results": {"notes": ["By Löwdin's projections, V2's d orbitals hold 3.82 electrons, and dxy + dx²−y² − (dxz + dyz)/2 − dz² is −0.11, with z along the axis of Vzz; V3's d orbitals hold 3.83 electrons, and dxy + dx²−y² − (dxz + dyz)/2 − dz² is −0.07, with z along the axis of Vzz; V4's d orbitals hold 3.82 electrons, and dxy + dx²−y² − (dxz + dyz)/2 − dz² is −0.11, with z along the axis of Vzz. These counts move charge from anions to cations, so they compare only between sites with like neighbours, and to about 0.03 electron. A positive imbalance makes Vzz more positive, but uneven p orbitals, which aren't counted, often outweigh it.", "At Ag, S1, S2, S3, S4, S5, S6, S7 and S8, a coarser mesh of k-points may change the gradient by up to a quarter, or by 0.04 × 10²¹ V/m² where it is small.", "The remaining notes are on the crystal's structure and ground state.", "Another structure of this formula, one from Alexandria in space group C2/m, lies 9 meV per atom below the crystal."]}, "run_times": {"this_property": ["r²SCAN+rVV10 single point with electric field gradients, 2 runs (26 atoms, spin-polarised): 85 s (108 k-points) and 2.3 min (220 k-points) on 16 vCPUs (AMD EPYC).", "r²SCAN+rVV10 single point (26 atoms, 216 k-points, spin-polarised): 2.6 min on 16 vCPUs (AMD EPYC).", "Together these used 1.7 vCPU-hours."]}}